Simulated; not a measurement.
{"formula": "Ba2SrBiO6", "space_group": "P2_1/c", "property": "Bader charges", "method": {"name": "r²SCAN, with Bader's analysis of the density", "program": "our DFT code", "known_error": "In our tests on over 100 crystals, our DFT code's and VASP's mean charges of an element differed by 0.01 e in the median, and by about 0.3 e at most, in perchlorates, where our DFT code's match a calculation with all the electrons."}, "notes": ["A Bader charge is not an oxidation state: in a salt it's usually smaller, and in an alloy it also counts how the atoms share the space.", "Our own script averages the atoms' charges, and gives any maximum of the density on a bond between two like atoms of a non-metal or metalloid to those atoms.", "Electrons between the atoms, as in an electride, count as an atom's unless the density has a maximum there.", "The values leave out spin–orbit coupling.", "The remaining notes are on the crystal's structure and ground state.", "r²SCAN can give a metal moments that are too large, or that the real one lacks, and can choose the wrong order."], "caution": "The crystal's structure or ground state is in some doubt; see the notes after the results.", "values": {"mean_charges_e": {"Ba": 1.59, "Sr": 1.6, "Bi": 2.59, "O": -1.23}, "mean_basin_volumes_Å3": {"Ba": 24.6, "Sr": 16.0, "Bi": 12.3, "O": 15.9}}, "structure": {"cell": {"a": 6.223, "b": 6.305, "c": 10.778, "beta": 125.1}, "sites": [["Ba", "4e", 0.2602, 0.0357, 0.7491], ["Sr", "2a", 0, 0, 0], ["Bi", "2d", 0.5, 0, 0.5], ["O", "4e", 0.1857, 0.0297, 0.2703], ["O", "4e", 0.2756, 0.6972, 0.0408], ["O", "4e", 0.356, 0.2351, 0.05]], "relaxed_in": "r²SCAN", "starting_structure": "a calculated one from the Alexandria database"}, "ground_state": {"method": "r²SCAN", "program": "our DFT code", "energy_above_hull_meV_per_atom": 62, "magnetic_order": "ferromagnetic", "kind_of_order_is_decided_in_this_method": false}, "notes_on_the_results": {"notes": ["The remaining notes are on the crystal's structure and ground state.", "The magnetic order is undecided, since the lowest states are too close to rank with confidence.", "The crystal's carriers and moments are those of holes in its anions' p bands. A functional without exact exchange spreads such holes too far, and so can a hybrid on the same symmetric structure. A real crystal would probably trap them, on single anions or in bonds between two, and not be a magnetic metal."]}, "run_times": {"this_property": ["Our DFT code, r²SCAN single point with Bader charges (20 atoms, 240 k-points, spin-polarised): 86 s on 16 vCPUs (AMD EPYC)."]}}